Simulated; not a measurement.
{"series": "Ir(CH2CHCHCH2)(Cp)* → Ir(CH2CHCHCH2)* + (Cp)* (Cp is cyclopentadienyl, C5H5), on the clean faces of conductors", "what_changes": "the face", "about": "These values are gathered from the members' own records, and the series may have further members that aren't given here. A pair of members is compared in the methods that have both. The methods disagree on it if two put it in opposite orders, each by more than any stated margin, and it's otherwise too close to tell if one is within that margin. Signs are counted likewise. A percentage is null where the mean size is within the margin. Agreement between methods doesn't show that they're right.", "quantities": [{"quantity": "the reaction's energy, in eV", "methods_and_checks": ["Plane-wave PAW DFT. rev-vdW-DF2 made the structures and vibrations, from starts that learned potentials proposed, and r²SCAN+rVV10, optB88-vdW and RPBE are single points on those structures. optB88-vdW is close kin to rev-vdW-DF2, so their agreement shows little, and RPBE has no dispersion, so it binds large fragments too weakly. A star marks what is adsorbed. Each fragment is alone in its cell on a clean face, where a film that grows is crowded and rough. Energies are electronic, with no zero-point energy unless they say so. Against 9 binding energies of H, O and small molecules on Ru, Rh and Ir, derived from measurements, the mean absolute error was 0.33 eV (29% of the mean size) in rev-vdW-DF2, 0.49 (43%) in r²SCAN+rVV10, 0.33 (29%) in optB88-vdW and 0.29 (25%) in RPBE. In rev-vdW-DF2, all of them were too strong. RPBE's error is mostly that of NH₃ and two alkanes, which it binds too weakly or not at all. In rev-vdW-DF2, 7 differences between them of over 0.2 eV (0.61 on average) were 25% off, and 100% had the right sign. So rev-vdW-DF2 missed our pass mark (0.2 eV and 25%, with differences under 50% off and 85% right in sign). Trends between faces are barely tested. No measured case had a halogen, a precursor or a large ligand, or was on Mo or a compound. In all 26 whole reactions that were checked against tabulated enthalpies (of metal halides, carbonyls and RuO₄), all four methods put the way from the gaseous precursor to the film too far uphill, by a mean 1.6 to 1.9 eV a molecule (47% to 57% of the mean size). Their spread doesn't show this error, and how it's shared among the steps is unknown."], "members": [{"member": "Ir(100)", "note": "Ir(CH2CHCHCH2)(Cp)* is taken as it lands from the gas, with no full bond from its Ir to the slab. A form with one may be much lower, and may be the one in which it lands on another face.", "rev-vdW-DF2": -4.43, "r²SCAN+rVV10": -4.71, "optB88-vdW": -4.39, "RPBE": -3.63}, {"member": "Ir(111)", "note": "Ir(CH2CHCHCH2)(Cp)* is taken as it lands from the gas, with no full bond from its Ir to the slab. A form with one may be much lower, and may be the one in which it lands on another face.", "rev-vdW-DF2": -2.98, "r²SCAN+rVV10": -3.22, "optB88-vdW": -2.86, "RPBE": -2.2}, {"member": "Ir(211)", "rev-vdW-DF2": -1.84, "r²SCAN+rVV10": -1.92, "optB88-vdW": -1.84, "RPBE": -2.14}], "agreement": {"margin": 0.05, "all methods but RPBE": {"on_each_member's_sign": {"agree": 3, "disagree": 0}, "on_each_pair's_order": {"agree": 3, "disagree": 0}}, "all methods": {"on_each_member's_sign": {"agree": 3, "disagree": 0}, "on_each_pair's_order": {"agree": 3, "disagree": 0}}, "r²SCAN+rVV10 against rev-vdW-DF2": {"on_each_member's_sign": {"agree": 3, "disagree": 0}, "on_each_pair's_order": {"agree": 3, "disagree": 0}, "mean_difference": -0.2, "mean_absolute_difference_as_percent_of_the_mean_size": 6.5, "mean_absolute_difference_in_changes_between_members_as_percent_of_their_mean_size": 7.7}, "optB88-vdW against rev-vdW-DF2": {"on_each_member's_sign": {"agree": 3, "disagree": 0}, "on_each_pair's_order": {"agree": 3, "disagree": 0}, "mean_difference": 0.0533, "mean_absolute_difference_as_percent_of_the_mean_size": 1.7, "mean_absolute_difference_in_changes_between_members_as_percent_of_their_mean_size": 4.6}, "RPBE against rev-vdW-DF2": {"on_each_member's_sign": {"agree": 3, "disagree": 0}, "on_each_pair's_order": {"agree": 3, "disagree": 0}, "mean_difference": 0.427, "mean_absolute_difference_as_percent_of_the_mean_size": 20.3, "mean_absolute_difference_in_changes_between_members_as_percent_of_their_mean_size": 42.5}}}, {"quantity": "the barrier, as the rise from the reactants to the highest of them, the top and the products, in eV", "methods_and_checks": ["Plane-wave PAW DFT. rev-vdW-DF2 made the structures and vibrations, from starts that learned potentials proposed, and r²SCAN+rVV10, optB88-vdW and RPBE are single points on those structures. optB88-vdW is close kin to rev-vdW-DF2, so their agreement shows little, and RPBE has no dispersion, so it binds large fragments too weakly. A star marks what is adsorbed. Each fragment is alone in its cell on a clean face, where a film that grows is crowded and rough. Energies are electronic, with no zero-point energy unless they say so. Against 15 barriers of small molecules on Ru, Rh, Ir and NiAl, derived from measurements (three are those of functionals that match molecular beams, one of them RPBE), the mean absolute error was 0.41 eV (46% of the mean size) in rev-vdW-DF2, 0.50 (55%) in r²SCAN+rVV10, 0.35 (39%) in optB88-vdW and 0.16 (18%) in RPBE. On average rev-vdW-DF2 put the 7 from the gas 0.56 eV (77%) too low, the 5 splittings on the surface 0.29 eV (31%) too low and the 3 recombinations 0.28 eV (22%) too high. In rev-vdW-DF2, 29 differences between them of over 0.2 eV (0.87 on average) were 58% off, and 86% had the right sign. So rev-vdW-DF2 missed our pass mark (0.2 eV and 25%, with differences under 50% off and 85% right in sign). RPBE met it. Trends between faces are barely tested. No measured case had a halogen, a precursor or a large ligand, or was on Mo or a silicide. In all 26 whole reactions that were checked against tabulated enthalpies (of metal halides, carbonyls and RuO₄), all four methods put the way from the gaseous precursor to the film too far uphill, by a mean 1.6 to 1.9 eV a molecule (47% to 57% of the mean size). Their spread doesn't show this error, and how it's shared among the steps is unknown."], "members": [{"member": "Ir(100)", "note": "In DFT a rough band between a minimum of the reactants and one of the products showed no saddle above both, so the top is the highest minimum on it. Ir(CH2CHCHCH2)(Cp)* is taken as it lands from the gas, with no full bond from its Ir to the slab. A form with one may be much lower, and may be the one in which it lands on another face.", "r²SCAN+rVV10": 0.27}, {"member": "Ir(111)", "note": "The saddle's mode hardly changes the reacting Ir–C distance, so it's mainly another motion, such as a turn, a slide or an approach to the slab. Ir(CH2CHCHCH2)(Cp)* is taken as it lands from the gas, with no full bond from its Ir to the slab. A form with one may be much lower, and may be the one in which it lands on another face.", "rev-vdW-DF2": 0.68, "r²SCAN+rVV10": 0.62, "optB88-vdW": 0.8, "RPBE": 1.21}, {"member": "Ir(211)", "note": "The reactants are still whole on both sides of this saddle, so it only changes how they're bound.", "rev-vdW-DF2": 0.04, "r²SCAN+rVV10": 0.05, "optB88-vdW": 0.02, "RPBE": 0.05}]}]}